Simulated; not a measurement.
{"formula": "NaBr", "space_group": "Fm-3m", "property": "sound speeds, the Debye temperature, and rough estimates of the thermal conductivity", "method": {"name": "Christoffel's equation for sound, starting from the crystal as relaxed in PBE", "program": "dft", "run_in": "PBE", "by_quantity": ["Debye temperature, longitudinal speed of sound, transverse speed of sound: PBE, from the elastic constants"], "in_general": "The elastic constants, from strained cells in the ground state's own method, give the speeds and the Debye temperature. Cahill's model gives the conductivity of a glass, and Slack's formula a rough one for the crystal, with no scattering calculated and the anharmonicity guessed from Poisson's ratio. In our test on 51 measured crystals, with r²SCAN's elastic constants, Slack's was typically off by a factor of 2.6, either way. The ground state's own program gives the stresses. Our own scripts fit the elastic constants to them, and apply the published formulas."}, "structure": {"cell": {"a": 6.033}, "sites": [["Na", "4a", 0, 0, 0], ["Br", "4b", 0.5, 0.5, 0.5]], "relaxed_in": "PBE", "starting_structure": "a measured one from the Crystallography Open Database"}, "values": {"longitudinal_sound_speed_of_a_polycrystal_in_km/s": 3.33, "shear_sound_speed_of_a_polycrystal_in_km/s": 1.91, "Debye_mean_of_the_sound_speeds_in_km/s": 2.11, "highest_sound_speed_in_any_direction_in_km/s": 3.53, "lowest_sound_speed_in_any_direction_in_km/s": 1.76, "acoustic_impedance_of_a_polycrystal_in_MRayl": 10.4, "Debye_temperature_from_the_elastic_constants_in_K": 208, "least_lattice_thermal_conductivity_at_300_K_by_Cahill's_model_in_W/(m_K)": 0.42, "lattice_thermal_conductivity_at_300_K_by_Slack's_formula_in_W/(m_K)": 4.0}, "notes_on_the_results": {"notes": ["Sound, from the elastic constants by the DFT code's PBE: in a polycrystal 3.33 km/s lengthwise and 1.91 in shear, from a bulk modulus of 19.5 GPa, a shear modulus of 11.3 GPa and a density of 3.11 g/cm³. Its acoustic impedance is 10.4 MRayl.", "The three waves' speeds in km/s are 3.53, 1.76 and 1.76 along a. Over all directions they range from 1.76 to 3.53.", "Debye temperature: 208 K, from a mean speed of 2.11 km/s, which is over the single crystal's directions and weights the slowest waves most.", "Cahill's model gives 0.42 W/(m K) at 300 K for the conductivity that its lattice would have as a glass, which is roughly the least that it could have.", "Slack's formula gives 4 W/(m K) at 300 K, for 2 atoms in the primitive cell and a Grüneisen parameter of 1.54, which is only guessed from Poisson's ratio, 0.26. No scattering of phonons was calculated."]}, "run_times": {"this_calculation": ["PBE relaxation in a fixed cell for the elastic constants, 2 runs (2 atoms, 7×7×7 k-mesh, 1 step): 1 to 3 s each on 4 vCPUs (Intel Xeon)."]}}